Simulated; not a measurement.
{"formula": "C10H16O", "space_group": "P2_1", "property": "refractive index and optical absorption", "method": {"name": "r²SCAN+rVV10 by independent particles, moved to HSE06's gap, without excitons, local fields, phonons or spin–orbit coupling", "program": "dft", "known_error": "In our tests on three crystals of molecules or rare-gas atoms the refractive index was 6 to 9% too high, partly because their relaxed cells are denser than the measured ones."}, "notes": ["The onsets rest on HSE06's gap, which is too narrow in such crystals, and leave out excitons, which lower a real edge and so take back much of that error, or reverse it. In our two tests, that gap lay 0.3 and 0.4 eV above the measured edge of absorption.", "Coordinates of k are in the reciprocal axes of the conventional cell.", "The remaining notes are on the crystal's structure and ground state.", "In a crystal of molecules, the gap in r²SCAN+rVV10 was typically 35 to 45% narrower than by G₀W₀ in our tests."], "caution": "Some of these results are doubtful; see the notes after them.", "values": {"refractive_index_at_long_wavelengths": 1.61, "electronic_permittivity": 2.59, "refractive_index_at_589_nm": 1.62, "refractive_index_at_589_nm_by_polarisation": {"at 3° from a": 1.61, "along b": 1.63, "nearly perpendicular to the ab plane": 1.63}, "birefringence_at_long_wavelengths": 0.026, "birefringence_at_589_nm": 0.028, "abbe_number": 67, "onset_of_direct_absorption_at_1_per_μm_eV": 7.03, "onset_above_band_gap_eV": 1.61, "onset_of_direct_absorption_at_10_per_μm_eV": 7.29, "direct_absorption_at_589_nm_per_μm": 0, "efficiency_of_an_ideal_solar_cell_0.5_μm_thick_by_direct_absorption_percent": 0.0}, "structure": {"cell": {"a": 5.905, "b": 10.03, "c": 6.99, "beta": 91.87}, "sites": [["C", "2a", 0.0085, 0, 0.1378], ["C", "2a", 0.034, 0.1191, 0.276], ["C", "2a", 0.091, 0.0486, 0.469], ["C", "2a", 0.1229, 0.4946, 0.4391], ["C", "2a", 0.2236, 0.1308, 0.6182], ["C", "2a", 0.2337, 0.9306, 0.4019], ["C", "2a", 0.2436, 0.9395, 0.1858], ["C", "2a", 0.2474, 0.1845, 0.1977], ["C", "2a", 0.3171, 0.8148, 0.0853], ["C", "2a", 0.4003, 0.0633, 0.1574], ["H", "2a", 0.0088, 0.5307, 1.0119], ["H", "2a", 0.0754, 0.4346, 0.3138], ["H", "2a", 0.111, 0.6859, 0.7158], ["H", "2a", 0.1303, 0.4321, 0.8312], ["H", "2a", 0.1182, 0.2127, 0.6681], ["H", "2a", 0.2259, 0.4318, 0.5352], ["H", "2a", 0.2276, 0.5781, 0.3941], ["H", "2a", 0.1989, 0.7328, 0.107], ["H", "2a", 0.2022, 0.2375, 0.0652], ["H", "2a", 0.2685, 0.0674, 0.7407], ["H", "2a", 0.3286, 0.8318, 0.9314], ["H", "2a", 0.329, 0.256, 0.2946], ["H", "2a", 0.3794, 0.173, 0.5645], ["H", "2a", 0.4606, 0.0621, 0.0113], ["H", "2a", 0.4834, 0.7826, 0.1409], ["H", "2a", 0.4501, 0.5601, 0.7468], ["O", "2a", 0.3239, 0.8474, 0.505]], "relaxed_in": "r²SCAN+rVV10", "starting_structure": "a measured one from the Crystallography Open Database"}, "ground_state": {"method": "r²SCAN+rVV10", "program": "dft", "energy_above_hull_meV_per_atom": 94, "magnetic_order": "none"}, "notes_on_the_results": {"notes": ["Every transition is moved up by 1.30 eV, which makes the least direct gap 5.46 eV, as in HSE06. The band gap in HSE06 is 5.42 eV, and without phonons nothing is absorbed between the two.", "The transition across r²SCAN+rVV10's least direct gap, at the zone-boundary point k = (0.5, 0, −0.5), is forbidden or nearly so: its Kane energy 2|p|²/m is under 0.01 eV. No transition at that point up to 3.0 eV higher has a mean Kane energy of 1 eV.", "Direct absorption that is under 1 per μm, but can still matter in a thick piece, begins at the least direct gap of 5.46 eV.", "Some polarisation reaches 1 per μm at 5.53 eV, but from 5.60 to 6.98 eV none does, and only at 7.16 eV do they all. The first polarisation lies at 18° from c and the last at 26° from a, 84° apart. In between, the strongest absorption falls back to 0.00 per μm, at 5.87 eV.", "Up to 12 eV, the mean ε₂, smoothed by 0.1 eV, has peaks of 1.1 at 7.4 eV and 2.1 at 10.1 eV.", "A weaker band lies below the main absorption, and the onset at 1 per μm may be either's.", "The remaining notes are on the crystal's structure and ground state.", "Its volume ends 7% smaller than in the measured structure from which it began. The calculation leaves out thermal and zero-point expansion."]}, "run_times": {"this_property": ["HSE06 single point with band energies (54 atoms, 12 k-points, bands at 4 k-points): 25 s on 16 vCPUs (AMD EPYC).", "r²SCAN+rVV10 single point with independent-particle optics (54 atoms, 40 k-points, 175 bands, k·p interpolation between the k-points): 97 s on 16 vCPUs (Intel Xeon).", "r²SCAN+rVV10 single point with independent-particle optics (54 atoms, 40 k-points, 1 k-point for the optics, 76 empty bands): 28 s on 16 vCPUs (AMD EPYC).", "Together these used 40 vCPU-minutes."]}}